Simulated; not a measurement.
{"formula": "CoPtSb6", "space_group": "C2/m", "property": "orbital make-up of the electronic states", "method": {"name": "r²SCAN+rVV10, with Löwdin's projections of the states", "program": "our DFT code", "known_error": "In our tests on 61 crystals, our DFT code and VASP agreed within 0.05 eV on a centre and 1 point on a share nine times in ten, but another choice of orbitals often changes a share by 10 to 60% of itself, and typically moves a centre by 0.1 eV, or by 0.3 for an early metal's d and 0.7 for a metal's p."}, "notes": ["Our DFT code projects the states on free atoms' orbitals, made orthogonal by Löwdin's method, and our own script averages over energy, so counts and shares are approximate.", "A shell's centre is the mean energy of the middle 80% of its filled states, over all its element's atoms, and its marks are the means around their 10% and 90% points. Its count includes its share of the bonds, so a formally empty shell has one too.", "Energies are from the Fermi level, and states are counted down to −12 eV, or −17 for Sb 5s and Sb 5p. A shell may have gaps between its marks, so its centre is a mean and needn't be a level. Weight in a distant band can pull a mark far out, and the centre too.", "Densities of states are of both spins, and are converged to about 5%, except beside narrow peaks and in dips. Those at the Fermi level are averaged over about 0.1 eV, so beside a steep edge they take in its tail.", "The rest of the states lies in shells that aren't named, such as most elements' outer s, or in no orbital, as between the atoms. Most metals' empty p shells aren't projected on, so their neighbours' counts and shares take in part of that weight.", "These states are calculated without spin–orbit coupling, which would split Pt 5d and Sb 5p.", "The remaining notes are on the crystal's structure and ground state.", "r²SCAN puts the magnetic metals Cr, Fe and Co too low in energy beside many of their compounds, so one that has been made can seem unstable, most of all where that element is among its competing phases.", "r²SCAN+rVV10 can give a metal moments that are too large, or that the real one lacks, and can choose the wrong order."], "values": {"filled_shells": {"Co 3d": {"electrons_per_atom": 8.0, "centre_eV": -2.37, "lower_mark_eV": -4.0, "upper_mark_eV": -1.4}, "Pt 5d": {"electrons_per_atom": 8.9, "centre_eV": -4.74, "lower_mark_eV": -6.6, "upper_mark_eV": -3.1}, "Sb 5s": {"electrons_per_atom": 1.7, "centre_eV": -9.97, "lower_mark_eV": -12.4, "upper_mark_eV": -4.9}, "Sb 5p": {"electrons_per_atom": 3.3, "centre_eV": -3.9, "lower_mark_eV": -8.1, "upper_mark_eV": -1.6}}, "states_at_the_fermi_level_per_eV_per_atom": 0.41, "mean_states_per_eV_per_atom_in_ranges_from_the_fermi_level": {"−1.5 to 0 eV": 0.24, "−0.3 to 0 eV": 0.24, "0 to 0.3 eV": 0.6, "0 to 1.5 eV": 0.55}, "shares_at_the_fermi_level_percent": {"Sb 5p": 47, "Co 3d": 22, "Sb 5s": 16, "Pt 5d": 10, "the rest": 5}, "states_at_the_fermi_level_per_eV_per_atom_of_its_element": {"Co 3d": 0.72, "Pt 5d": 0.33, "Sb 5s": 0.088, "Sb 5p": 0.26}}, "structure": {"cell": {"a": 13.071, "b": 9.245, "c": 9.251, "beta": 134.93}, "sites": [["Co", "4e", 0.25, 0.25, 0], ["Pt", "4f", 0.25, 0.25, 0.5], ["Sb", "4i", 0.1501, 0, 0.3022], ["Sb", "4i", 0.1603, 0, 0.9899], ["Sb", "8j", 0.0091, 0.3385, 0.6644], ["Sb", "8j", 0.1612, 0.3444, 0.1522]], "relaxed_in": "r²SCAN+rVV10", "starting_structure": "a calculated one from the Alexandria database"}, "ground_state": {"method": "r²SCAN+rVV10", "program": "our DFT code", "energy_above_hull_meV_per_atom": 51, "magnetic_order": "ferromagnetic"}, "notes_on_the_results": {"notes": ["Within 1.5 eV of the Fermi level the density of states, per eV and atom and averaged over about 0.1 eV, is highest (0.90) at the lower end of that range. Within 1.5 eV of the Fermi level it is lowest (0.006) at −0.85 eV."]}, "run_times": {"this_property": ["Our DFT code, r²SCAN+rVV10 single point with density of states (16 atoms, 6×6×6 k-mesh, 10×10×10 k-mesh for the density of states, spin-polarised): 6.9 min on 16 vCPUs (Intel Xeon)."]}}